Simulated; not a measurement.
{"title": "Selective deposition: a molecule's loss from a full layer of EtOH [ethanol] on bare Ru(0001), by H₂O [water]", "notation": "A star marks what is bound to the surface. Where an atom or a bond is called the face's, it may be the layer's.", "scope": "Only a few sorts of loss were searched, and “the by-product” is whatever leaves the layer. The co-reactant has to react within the layer. Any that splits elsewhere on the metal and diffuses in is left out. No other isomer of what leaves was searched.", "series": [{"series": "Selective deposition: a molecule's loss from a layer of EtOH [ethanol] on each surface, by H₂O [water]", "what_changes": "the surface"}, {"series": "Selective deposition: a molecule's loss from a layer of each inhibitor on bare Ru(0001), by H₂O [water]", "what_changes": "the inhibitor"}, {"series": "Selective deposition: a molecule's loss from a layer of EtOH [ethanol] on bare Ru(0001), by each co-reactant", "what_changes": "the co-reactant"}], "method": {"slab": "The slab was cut from the bulk crystal, with 4 atomic layers. The lowest 2 are held at the bulk's places. Its pattern was then repeated in a wider cell. It carries a layer of C₂H₅O from EtOH, held by O–Ru bonds (EtOH → C₂H₅O* + ½ H₂), with 9 in the cell, or 5.7 per nm². Learned potentials proposed that packing, and it's full by our own criterion. For each sort of loss up to three molecules were tried, from the half that the potential finds better held (or the nearest pairs, for a disulfide), and the easiest is given. A weaker one may go sooner, and the last ones later. For this record DFT relaxed all but the 50 held atoms of the slab's 172 (Ru₁₀₀C₁₈H₄₅O₉), in a periodic cell of 13.49 by 13.49 Å at 120° (1.57 nm²) that is 27.5 Å high.", "dft": "Plane-wave PAW DFT, with a cutoff of 540 eV (around which the plane waves fade out), a 2×2 mesh of k-points shifted from Γ by 0.5 and 0.5 of a step, Gaussian smearing of 0.2 eV and a dipole correction. Each gas is one molecule in a box, at the same cutoff. Structures were converged on r²SCAN+rVV10's own forces, to 0.03 eV/Å unless a doubt says otherwise, by our optimiser, in which a learned potential only chooses the next point. Each energy is then a single point with a search for lower electronic states, magnetic ones included. The values in optB88-vdW, rev-vdW-DF2 and RPBE are such single points on r²SCAN+rVV10's structures, and not those methods' own minima or saddles. RPBE has no dispersion term, so can put a state that dispersion binds, as it does a large adsorbed molecule, far too high.", "search_for_poses": "The bound state is the lowest unreacted one that the searches for reactions met, so only places near the reacting sites were tried.", "search_for_reactions": "The sorts of reaction were chosen by rule, from the molecule's groups and the face's sites. Each was searched with the potential PET-MAD (PET-MAD-S 1.6, learned from r²SCAN without spin), with D3(BJ) added, from many docked starts at a few sites of each kind, by climbing from half-made bonds and by driving them. DFT followed the likeliest paths of the likeliest sorts, going by their tops and by how firmly their products are held. A product is its own path's, and a lower one may lie at another site. A saddle has a negative curvature in DFT, and was followed down on both sides. No barrier was searched for between the gas, the bound state and a path's own start. A lower path, or another reaction altogether, may exist.", "warnings": "The optimiser's points go through the program's interface for dynamics, which can warn of a trajectory's energy whenever the search jumps to an unrelated structure. A real change of electronic state at a given structure shows against its single point, and is then listed as a doubt.", "states": "All of these are r²SCAN+rVV10's, unless a key names another method. An atom's number is its place in the cell, and a bonded neighbour is any atom within about 1.3 times the sum of the covalent radii, which at a saddle can be a mere contact. Energies count from the surface before the step, with any arriving gas far away. An imaginary wavenumber is from DFT's curvature along a direction that the optimiser's model gave, so its size is a lower limit. Where a molecule has no bound empty level, its LUMO is a state of its box. A d band's centre is taken from 10 eV below the Fermi level to 5 eV above. The dipole is the whole cell's, and is positive where its positive end is on top. Lists of vibrations hold the other atoms still, and so can give a smaller imaginary one. Positions are those of the molecule and the atoms that hold it, with the vacuum along +z."}, "known_errors": ["This method's transition states missed our check against measurements: r²SCAN+rVV10 put 18 of 19, mostly of small molecules on silicon and metals, lower against the gas than experiments do, and was off by 0.38 eV on average (76% of their mean size, or 3.7 decades in a rate at 250 °C), and rev-vdW-DF2 by 0.30 eV (59%). A second check judged r²SCAN+rVV10's mean errors by pass marks that we fixed beforehand. Its measurements are mostly of small molecules, and its desorptions mostly of weakly bound ones, near 200 K. The 55 free-energy barriers to desorption from metals were 22% off, mostly too high, which passes, but is no better than guessing one value for all (rev-vdW-DF2 was 30% off, mostly too low, and misses). Without Au and Ag r²SCAN+rVV10's error is 32%, which would miss. The 31 on bare oxides and graphite were 18% off, which passes (rev-vdW-DF2 was 29% off, and misses). The 20 prefactors of desorption were 1.5 decades off, mostly too high, which only just passes, but is no better than guessing one value for all. The 16 free-energy barriers to a first reaction on metals were 26% off, mostly too low, which misses (rev-vdW-DF2 was 26% off, mostly too low, and misses). The 14 free-energy barriers to a layer's decomposition on metals were 51% off, mostly too high, which misses, and is no better than guessing one value for all (rev-vdW-DF2 was 50% off, and misses). The worst was four times too high, in a perfect layer that left its fragments no free site, and 3 more layers gave no value. The 10 chances that a precursor reacts at a collision were 4.2 decades off, too high in 8, which misses, and is no better than guessing one value for all (rev-vdW-DF2 was 4.0 decades off, too high in 8, and misses). About half of those references are our estimates from the dose that saturates a face, whereas the calculation is for its best site. The 12 chances that H₂ or CH₄ reacts at a collision with a metal were 1.6 decades off, too high in 12, which passes (rev-vdW-DF2 was 1.0 decades off, too high in 10, and passes). The 43 full layers' densities were 27% off, which misses. On metals the outcome was right for 42 of 43 molecules that react on heating, and 18 of 27 that leave whole, which misses. Another 5 of its slowest cases hadn't ended. No rate was checked for a precursor of Mo, Ru or Hf, on a native oxide, or for any precursor on a layer.", "Outside the rates, energies are electronic ones, extrapolated to no smearing, with no zero-point, thermal or entropy terms and no spin–orbit coupling. They hold for this slab and coverage, and the slab's size wasn't varied for this case.", "The layer is one small, perfect patch, and its neighbours' rearranging adds noise to every energy. A molecule beside a gap, a step or an earlier loss may go much sooner. One that has made further bonds to the face or to its neighbours, which this layer leaves out, may go much later.", "These are calculated steps on ideal slabs, and no forecast of whether or where a film grows, even where the methods agree. A rule that we built on such steps called 22 of 50 published cases of selective deposition rightly (44%), where always saying “no selectivity” gets 25."], "doubts": ["Some of these results are doubtful; see the notes after them."], "binding": {"value": {"quantity": "adsorption energy, which is negative where it binds. With its sign turned it's the barrier to desorption, if none lies in the way of adsorption", "eV": {"r²SCAN+rVV10": -0.56, "optB88-vdW": -0.43, "rev-vdW-DF2": -0.41, "RPBE": 0.09}, "agreement": "The slab's 3 methods with dispersion agree on the sign, and span 0.15 eV, or 27% of r²SCAN+rVV10's value. RPBE, without dispersion, has the opposite sign to r²SCAN+rVV10."}, "held_by": "1 bond between its O and the face's Ru and 2 hydrogen bonds between its H and the face's O", "shortest_distances_Å": {"its O to the face's Ru": 2.14, "its H to the face's O": 1.3}, "its_most_stretched_bond": "O–H, by 16%", "states": {"the surface alone": {"bonded_neighbours_Å": {"Ru90": "O119 2.14, 9 Ru at 2.57 to 2.74", "O119": "C118 1.43, Ru90 2.14, Ru89 2.16, Ru94 2.21"}, "bader_charges_e": {"Ru90": 0.15, "O119": -1.11}, "work_function_eV": 3.27, "d_band_centres_from_the_fermi_level_eV": {"Ru90": -1.74}, "dipole_e_Å": 1.6}, "the free molecule": {"bonded_neighbours_Å": {"O173": "H174 0.96, H175 0.96", "H174": "O173 0.96"}, "bader_charges_e": {"O173": -1.13, "H174": 0.57}, "homo_lumo_gap_eV": {"r²SCAN+rVV10": 7.22}}, "the bound molecule": {"bonded_neighbours_Å": {"Ru90": "O173 2.14, 9 Ru at 2.55 to 2.73", "O119": "C118 1.41, Ru89 2.08", "O173": "H175 0.97, H174 1.11, Ru90 2.14", "H174": "O173 1.11"}, "bader_charges_e": {"Ru90": 0.19, "O119": -1.15, "O173": -1.19, "H174": 0.64, "sum over the atoms from the gas": 0.04}, "work_function_eV": 3.33, "dipole_e_Å": 1.54}}, "vibrations": {"method": "r²SCAN+rVV10, harmonic, with imaginary wavenumbers written as negative", "moving_atoms": "H2O3", "zero_point_energy_less_the_reactants_eV": 0.04, "wavenumbers_per_cm": [3745, 1646, 1388, 1190, 784, 763, 727, 572, 510, 411, 386, 352, 334, 244, 170]}, "positions_Å": "Ru89 1.35 5.46 12.35; Ru90 -1.37 5.47 12.31; C118 1.95 5.20 15.36; O119 1.08 5.75 14.39; O173 -1.28 5.34 14.44; H174 -0.19 5.48 14.55; H175 -1.47 4.41 14.60"}, "reactions": [{"sort": "the group's replacement by the co-reactant", "equation": "C₂H₅O* + H₂O → EtOH + OH*", "reacting_bonds": {"where_the_path's_search_began": "at a Ru atom bonded to one O and nine Ru, for the first molecule that was tried", "bonds_to_form": ["H174–O159"], "bonds_to_break": ["O173–H174"], "pairs_that_the_search_drew_together": ["O173–Ru80"], "bonds_free_to_break_or_stay": ["O159–Ru80"]}, "outcome": "One saddle was found on the path.", "doubts": ["Some of these results are doubtful; see the notes after them."], "values": [{"quantity": "barrier, from the bound molecule to the highest saddle", "eV": {"r²SCAN+rVV10": 0.07, "optB88-vdW": 0.14, "rev-vdW-DF2": 0.15, "RPBE": 0.32}, "agreement": "The slab's 3 methods with dispersion span 0.08 eV, about a value near zero."}, {"quantity": "energy of the highest saddle, from the reactants apart", "eV": {"r²SCAN+rVV10": -0.49, "optB88-vdW": -0.29, "rev-vdW-DF2": -0.27, "RPBE": 0.42}, "agreement": "The slab's 3 methods with dispersion agree on the sign, and span 0.22 eV, or 45% of r²SCAN+rVV10's value. RPBE, without dispersion, has the opposite sign to r²SCAN+rVV10."}, {"quantity": "reaction energy with all the products on the surface, from the reactants apart", "eV": {"r²SCAN+rVV10": -0.52, "optB88-vdW": -0.34, "rev-vdW-DF2": -0.3, "RPBE": 0.37}, "agreement": "The slab's 3 methods with dispersion agree on the sign, and span 0.22 eV, or 42% of r²SCAN+rVV10's value. RPBE, without dispersion, has the opposite sign to r²SCAN+rVV10."}, {"quantity": "reaction energy with the by-product in the gas, from the reactants apart", "eV": {"r²SCAN+rVV10": 0.42, "optB88-vdW": 0.4, "rev-vdW-DF2": 0.35, "RPBE": -0.51}, "agreement": "The slab's 3 methods with dispersion agree on the sign, and span 0.07 eV, or 17% of r²SCAN+rVV10's value. RPBE, without dispersion, has the opposite sign to r²SCAN+rVV10."}, {"quantity": "desorption energy of the by-product, which includes the surface's relaxation afterwards, with no barrier searched for", "eV": {"r²SCAN+rVV10": 0.94, "optB88-vdW": 0.73, "rev-vdW-DF2": 0.65, "RPBE": -0.87}, "agreement": "The slab's 3 methods with dispersion agree on the sign, and span 0.29 eV, or 31% of r²SCAN+rVV10's value. RPBE, without dispersion, has the opposite sign to r²SCAN+rVV10."}], "states": [{"state": "the path's start", "is": "a minimum", "energy_eV": -0.49, "lengths_Å": {"H174–O159": 1.35, "O173–H174": 1.09, "O173–Ru80": 3.31, "O159–Ru80": 2.08}, "other_bonds_since_the_reactants": "Ru85–O173 formed, and Ru85–O151 parted"}, {"state": "the saddle", "is": "a saddle", "energy_eV": -0.49, "lengths_Å": {"H174–O159": 1.28, "O173–H174": 1.14, "O173–Ru80": 3.3, "O159–Ru80": 2.1}, "angles_deg": {"O173–H174–O159": 166, "Ru80–O159–H174": 100}, "imaginary_wavenumber_per_cm": 94, "bonded_neighbours_Å": {"Ru80": "O159 2.10, 9 Ru at 2.58 to 2.76", "O159": "C158 1.42, Ru80 2.10", "O173": "H175 0.96, H174 1.14, Ru85 2.14", "H174": "O173 1.14"}, "bader_charges_e": {"Ru80": 0.23, "O159": -1.15, "O173": -1.18, "H174": 0.63}, "work_function_eV": 3.17, "dipole_e_Å": 1.68, "other_bonds_since_the_reactants": "Ru85–O173 formed, and Ru85–O151 parted"}, {"state": "the path's end", "is": "a minimum", "energy_eV": -0.52, "lengths_Å": {"H174–O159": 1.05, "O173–H174": 1.42, "O173–Ru80": 3.3, "O159–Ru80": 2.16}, "bonded_neighbours_Å": {"Ru80": "O159 2.16, 9 Ru at 2.57 to 2.76", "O159": "H174 1.05, C158 1.43, Ru80 2.16", "O173": "H175 0.96, Ru85 2.08", "H174": "O159 1.05"}, "bader_charges_e": {"Ru80": 0.19, "O159": -1.17, "O173": -1.16, "H174": 0.64}, "work_function_eV": 3.15, "dipole_e_Å": 1.71, "other_bonds_since_the_reactants": "Ru85–O173 formed, and Ru85–O151 parted"}, {"state": "the surface after the step", "is": "a minimum", "lengths_Å": {"O173–Ru80": 2.93}, "bonded_neighbours_Å": {"Ru80": "9 Ru at 2.51 to 2.76", "O173": "H175 0.97, Ru85 2.13, Ru84 2.16"}, "bader_charges_e": {"Ru80": 0.02, "O173": -1.09}, "work_function_eV": 3.24, "dipole_e_Å": 1.64, "other_bonds_since_the_reactants": "Ru84–O173 and Ru85–O173 formed, and Ru85–O151 parted"}, {"state": "the leaving gas", "is": "a molecule of C₂H₆O", "lengths_Å": {"H174–O159": 0.96}, "bonded_neighbours_Å": {"O159": "H174 0.96, C158 1.43", "H174": "O159 0.96"}, "bader_charges_e": {"O159": -1.11, "H174": 0.56}, "homo_lumo_gap_eV": {"r²SCAN+rVV10": 6.35}}], "vibrations_at_its_top": {"method": "r²SCAN+rVV10, harmonic, with imaginary wavenumbers written as negative", "moving_atoms": "C2H7O2", "zero_point_energy_less_the_reactants_eV": 0.03, "wavenumbers_per_cm": [3805, 3102, 3081, 3014, 3009, 2929, 1689, 1520, 1485, 1467, 1388, 1376, 1291, 1268, 1173, 1115, 1068, 916, 841, 813, 726, 573, 508, 450, 307, 256, 220, 215, 190, 159, 132, 85, -84]}, "positions_Å": {"the saddle": "Ru80 1.32 0.75 12.35; Ru85 0.05 3.13 12.29; C157 0.71 0.31 16.72; C158 0.62 -0.05 15.24; O159 1.25 0.93 14.44; H160 1.75 0.38 17.03; H161 0.21 -0.45 17.32; H162 0.24 1.27 16.92; H163 1.12 -1.01 15.06; H164 -0.43 -0.20 14.94; O173 0.45 3.19 14.39; H174 0.77 2.11 14.55; H175 -0.39 3.35 14.83", "the surface after the step": "Ru80 1.32 0.71 12.29; Ru84 2.68 3.10 12.47; Ru85 0.08 3.10 12.28; O173 1.23 3.02 14.07; H175 1.22 3.90 14.49"}, "notes_on_the_results": {"doubts": ["One of the potential's lowest adsorbed complexes reacted as DFT relaxed it, by this step or another, so there may be a way with no barrier."]}}], "rates": {"about": "Rates are by transition-state theory, from each named method's energies on r²SCAN+rVV10's structures, with a value for each temperature. The spread is the range of the methods' logarithms. rev-vdW-DF2 and optB88-vdW are close kin, so their agreement shows little. Gases are ideal, with their translation, rigid rotation, symmetry number and spin. Calculated vibrations are r²SCAN+rVV10's harmonic ones, of the whole molecule and of the surface's light atoms that it engages. A small imaginary one counts as real, and any under 50 cm⁻¹ is raised to that. Every site is taken to cover 0.2 nm², to match the calculated one, to ignore its neighbours and to trap each molecule that strikes it while it's empty. Desorption follows from that by detailed balance. “At once” marks a constant over kT/h, about 10¹³ s⁻¹, where this theory fails and no spread is given. A reaction's rate is how fast an unreacted site is converted for good, if that were its only reaction. A layer's group that leaves as a molecule counts as lost only once it's in the gas. The rate includes the wait for a molecule, so it can't exceed the collisions, and methods that all reach that limit may still differ on the barrier. Tunnelling, other conformers and a weakly bound molecule's free gliding are left out, so the spread isn't the whole error. These are single steps on an ideal face, and not rates of growth.", "celsius": [150, 250, 350, 450], "gas_pressure_Pa": 10, "log10_collisions_with_a_site_per_second": [4.8, 4.7, 4.7, 4.7], "the_whole_molecule": {"vibrations": "calculated", "entropy_of_adsorption_J_per_mol_K_at_250_C_and_1_bar": -160, "desorption": {"log10_prefactor_per_second_at_250_C": 16.9, "arrhenius_activation_energy_eV_at_250_C": {"r²SCAN+rVV10": 0.54, "optB88-vdW": 0.41}, "log10_rate_constant_per_second": {"r²SCAN+rVV10": [10.4, 11.7, 12.5, 13.1], "rev-vdW-DF2": [12.2, "at once", "at once", "at once"], "optB88-vdW": [12.0, 12.9, "at once", "at once"], "spread": [1.8, null, null, null]}}, "log10_share_of_sites_taken_if_it_did_not_react": {"r²SCAN+rVV10": [-5.7, -6.9, -7.8, -8.4], "rev-vdW-DF2": [-7.4, -8.3, -9.0, -9.4], "optB88-vdW": [-7.2, -8.2, -8.8, -9.3], "spread": [1.7, 1.4, 1.2, 1.0]}}, "reactions": [{"equation": "C₂H₅O* + H₂O → EtOH + OH*", "vibrations": "calculated", "over_its_transition_state_from_the_bound_molecule": {"log10_prefactor_per_second_at_250_C": 12.6, "arrhenius_activation_energy_eV_at_250_C": {"r²SCAN+rVV10": 0.07, "rev-vdW-DF2": 0.15, "optB88-vdW": 0.14}, "log10_rate_constant_per_second": {"r²SCAN+rVV10": [11.8, 11.9, 12.0, 12.1], "rev-vdW-DF2": [10.9, 11.2, 11.4, 11.6], "optB88-vdW": [10.9, 11.3, 11.5, 11.6], "spread": [0.9, 0.7, 0.6, 0.5]}}, "log10_reverse_rate_constant_per_second": {"r²SCAN+rVV10": ["at once", 13.0, 12.9, 12.9], "rev-vdW-DF2": ["at once", 13.0, 12.9, 12.9], "optB88-vdW": [12.8, 12.8, 12.8, 12.8], "spread": [null, 0.2, 0.1, 0.1]}, "desorption_of_its_by_product": {"log10_prefactor_per_second_at_250_C": 18.2, "arrhenius_activation_energy_eV_at_250_C": {"r²SCAN+rVV10": 0.88, "rev-vdW-DF2": 0.59, "optB88-vdW": 0.67}, "log10_rate_constant_per_second": {"r²SCAN+rVV10": [7.7, 9.8, 11.1, 12.1], "rev-vdW-DF2": [11.2, 12.6, "at once", "at once"], "optB88-vdW": [10.2, 11.7, 12.8, "at once"], "spread": [3.5, 2.8, null, null]}}, "log10_chance_that_a_colliding_molecule_reacts_before_it_leaves": {"r²SCAN+rVV10": [-4.0, -3.0, -2.3, -1.9], "rev-vdW-DF2": [-3.1, -2.4, -2.4, -2.5], "optB88-vdW": [-3.7, -2.8, -2.4, -2.4], "spread": [0.9, 0.6, 0.1, 0.6]}, "log10_rate_per_site_per_second": {"r²SCAN+rVV10": [0.8, 1.8, 2.4, 2.8], "rev-vdW-DF2": [1.7, 2.3, 2.3, 2.1], "optB88-vdW": [1.1, 2.0, 2.3, 2.2], "spread": [0.9, 0.5, 0.1, 0.7]}}]}, "notes_on_the_results": {"doubts": ["The layer is crowded, in that its weakest molecule gains 0.6 eV less than a lone one in r²SCAN+rVV10. Any one molecule's loss can relieve that, so a fast loss may only thin the layer.", "The face has rearranged under the bound molecule, in that 2 of its Ru–O bonds parted. The binding includes that, and no barrier to it was searched for."]}, "run_times": ["r²SCAN+rVV10 relaxation, with the learned potential PET-MAD choosing the steps, 6 runs (166 to 175 atoms): 232 to 1,264 s each on 16 vCPUs (AMD EPYC).", "r²SCAN+rVV10 single point, with a search for lower electronic states, 9 runs (166 to 175 atoms): 1,795 to 2,823 s each on 16 vCPUs (AMD EPYC, Intel Xeon).", "r²SCAN+rVV10 relaxation of a molecule in the DFT code, with the learned potential PET-MAD choosing the steps, 2 runs (3 to 9 atoms): 14 to 61 s each on 8 vCPUs (AMD EPYC, Intel Xeon).", "r²SCAN+rVV10 single point of a molecule in the DFT code, with a search for lower electronic states, 2 runs (3 to 9 atoms): 15 to 57 s each on 8 vCPUs (AMD EPYC, Intel Xeon).", "search for the step's paths with the learned potential PET-MAD and D3(BJ) (175 atoms): 6,341 s on 32 vCPUs (AMD EPYC).", "r²SCAN+rVV10 search for saddles and their ends in the DFT code, with the learned potential PET-MAD choosing the steps (175 atoms): 5,512 s on 16 vCPUs (AMD EPYC).", "anneals by molecular dynamics, and relaxations with a learned potential, and not DFT (166 atoms): 59 s on one shared H100.", "rev-vdW-DF2 single point of a molecule in the DFT code, with a search for lower electronic states, 2 runs (3 to 9 atoms): 9 to 30 s each on 8 vCPUs (AMD EPYC, Intel Xeon).", "optB88-vdW single point of a molecule in the DFT code, with a search for lower electronic states, 2 runs (3 to 9 atoms): 16 to 22 s each on 8 vCPUs (AMD EPYC, Intel Xeon).", "RPBE single point of a molecule in the DFT code, with a search for lower electronic states, 2 runs (3 to 9 atoms): 6 to 17 s each on 8 vCPUs (AMD EPYC, Intel Xeon).", "rev-vdW-DF2 single point, with a search for lower electronic states (172 atoms): 794 s on 16 vCPUs (AMD EPYC).", "optB88-vdW single point, with a search for lower electronic states (172 atoms): 1,052 s on 16 vCPUs (AMD EPYC).", "RPBE single point, with a search for lower electronic states (172 atoms): 810 s on 16 vCPUs (AMD EPYC).", "rev-vdW-DF2 single points on 4 structures in the DFT code, with a search for lower electronic states (175 atoms): 2,915 s on 16 vCPUs (AMD EPYC).", "optB88-vdW single points on 4 structures in the DFT code, with a search for lower electronic states (175 atoms): 5,983 s on 16 vCPUs (Intel Xeon).", "RPBE single points on 4 structures in the DFT code, with a search for lower electronic states (175 atoms): 3,125 s on 16 vCPUs (AMD EPYC).", "r²SCAN+rVV10 force constants by finite differences in the DFT code, 6 runs (166 to 175 atoms): 947 to 13,340 s each on 16 vCPUs (AMD EPYC, Intel Xeon).", "r²SCAN+rVV10 force constants by finite differences in the DFT code, 2 runs (3 to 9 atoms): 57 to 265 s each on 8 vCPUs (AMD EPYC, Intel Xeon)."]}